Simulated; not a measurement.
{"formula": "BaBi2Ta2O9", "space_group": "I4/mmm", "property": "surface energy and band edges", "of": {"face": "(1 0 1)", "termination": "half a plane of O, with TaO at 0.33 Å, O at 0.64 Å and O at 0.97 Å beneath it as cut"}, "method": {"name": "r²SCAN on a slab, with HSE06 for the band edges that are marked so", "program": "dft", "known_error": "In our tests on ten faces, ionisation energies were on average 0.4 eV off in HSE06 and 0.8 in r²SCAN, and up to 1.1 and 1.7 too low (MgO), and seven faces' affinities 0.3 and 0.4 eV off on average, and up to 0.9 and 1.2; the surface energy is untested."}, "notes": ["The cut leaves half of one plane on each side, and a face that ends in a whole plane can have very different values.", "The slab is bare and stoichiometric. A learned potential (PET-OMat) chose its cut and starting positions, from which r²SCAN relaxed it, with its middle held. A reconstruction may have been missed.", "The remaining notes are on the crystal's structure and ground state.", "A real form can lie above another if it is made at high pressure or temperature. DFT can also misrank two forms, as r²SCAN puts rutile above anatase, and hcp Co above bcc.", "With spin–orbit coupling a gap in r²SCAN is usually too narrow, so it needn't be nearer the real one than the gap without."], "caution": "Some of these results are doubtful; see the notes after them.", "structure": {"cell": {"a": 3.936, "c": 24.772}, "sites": [["Ba", "2a", 0, 0, 0], ["Bi", "4e", 0, 0, 0.2013], ["Ta", "4e", 0, 0, 0.411], ["O", "2b", 0, 0, 0.5], ["O", "4d", 0, 0.5, 0.25], ["O", "4e", 0, 0, 0.3357], ["O", "8g", 0, 0.5, 0.0816]], "relaxed_in": "r²SCAN", "starting_structure": "a calculated one from the Materials Project", "slab": {"atoms": 140, "thickness_A": 19.4, "surface_cell": {"a": 7.87, "b": 12.69, "gamma": 98.9}}}, "values": {"surface_energy_J_per_m2": null, "ionisation_energy_eV": 6.21, "electron_affinity_eV": 3.59, "ionisation_energy_hse06_eV": 6.92, "electron_affinity_hse06_eV": 3.39, "gap_at_face_eV": 2.62, "tensile_surface_stress_averaged_over_directions_N_per_m": -1.9, "outer_atoms_move_out_from_slab_middle_A": {"O": 0.21}}, "ground_state": {"method": "r²SCAN", "program": "dft", "energy_above_hull_meV_per_atom": 17, "magnetic_order": "none"}, "notes_on_the_results": {"notes": ["Relaxed in a learned potential, the crystal would itself distort in this face's cell. That may have lowered the surface energy by up to 0.10 J/m², so it isn't given as a value. The slab's free planes may have distorted too, so its other values are less sure.", "Relaxing moves O atoms by up to 1.3 Å, so the values are of a face that has rearranged, and may no longer end as it was cut.", "The surface energy isn't converged with thickness: a thinner slab gives 1.02 J/m².", "The surface stress isn't converged with thickness: a thinner slab gives -1.1 N/m.", "The cut breaks 8.1 Ba–O (2.78 to 2.82 Å), 6.1 Ta–O (1.98 to 2.20 Å) and 4.1 Bi–O (2.31 Å) bonds per nm², besides 8.1 Bi–O (2.93 Å) contacts, for the two new faces together.", "The values leave out spin–orbit coupling, which takes the crystal's gap from 2.62 to 2.16 eV, and can move both band edges.", "Another cut of this face, which the learned potential puts about as low or lower, wasn't calculated to the end or failed a check.", "The remaining notes are on the crystal's structure and ground state.", "The crystal lies 17 meV per atom above another structure of this formula, one built by analogy with a form of BaBi₂Nb₂O₉, in space group Cmc2_1.", "Without spin–orbit coupling, a wide gap in r²SCAN of an oxide of Bi is typically within about 10% of the measured edge of absorption."]}, "run_times": {"this_property": ["The learned potential PET-OMat, first guess at the structure, which DFT may not use (14 atoms): 9 s on 4 vCPUs (Intel Xeon).", "The learned potential PET-OMat, screening and relaxations of candidate slabs, 3 runs (at most 128 atoms): from 58 s (1 face) to 17 min (13 faces) on 16 vCPUs, summing to 22 min.", "r²SCAN single point, 8 runs: from 14 s (84 atoms, 2 k-points, cell with vacuum) to 3.1 min (70 atoms, 70 k-points, cell with vacuum) on 16 vCPUs (AMD EPYC), summing to 8.3 min.", "r²SCAN single point, 8 runs: from 13 s (14 atoms, 84 k-points) to 52 s (28 atoms, 36 k-points, cell with vacuum) on 4 vCPUs, summing to 3.8 min.", "r²SCAN relaxation in a fixed cell, 4 runs (cell with vacuum): from 12 s (28 atoms, 25 k-points, 6 steps) to 4.5 min (168 atoms, 6 k-points, 12 steps) on 16 vCPUs, summing to 8.4 min.", "r²SCAN relaxation in a fixed cell (14 atoms, 25 k-points, cell with vacuum, 6 steps): 19 s on 4 vCPUs (Intel Xeon).", "r²SCAN relaxation in a fixed cell (112 atoms, 6 k-points, cell with vacuum, 7 steps): 7 s on one H100 GPU.", "r²SCAN single point with band energies, 3 runs (cell with vacuum): from 16 s (28 atoms, 36 k-points, bands at 23 k-points) to 6.2 min (168 atoms, 6 k-points, bands at 17 k-points) on 16 vCPUs, summing to 8.4 min.", "r²SCAN single point with band energies (14 atoms, 49 k-points, bands at 1 k-point): 8 s on 4 vCPUs (Intel Xeon).", "HSE06 single point with band energies (14 atoms, 49 k-points, bands at 4 k-points): 12 s on 16 vCPUs (AMD EPYC).", "HSE06 single point, 2 runs (cell with vacuum): 18 s (14 atoms, 16 k-points) and 70 s (84 atoms, 2 k-points) on 16 vCPUs (AMD EPYC).", "Together these used 13 vCPU-hours and 7 s of an H100.", "These runs were for 4 cuts of its faces together."]}}